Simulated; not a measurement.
{"formula": "Y4As3S", "space_group": "I4/mmm", "property": "orbital make-up of the electronic states", "method": {"name": "r²SCAN, with Löwdin's projections of the states", "program": "our DFT code", "known_error": "In our tests on 61 crystals, our DFT code and VASP agreed within 0.05 eV on a centre and 1 point on a share nine times in ten, but another choice of orbitals often changes a share by 10 to 60% of itself, and typically moves a centre by 0.1 eV, or by 0.3 for an early metal's d and 0.7 for a metal's p."}, "notes": ["Our DFT code projects the states on free atoms' orbitals, made orthogonal by Löwdin's method, and our own script averages over energy, so counts and shares are approximate.", "A shell's centre is the mean energy of the middle 80% of its filled states, over all its element's atoms, and its marks are the means around their 10% and 90% points. Its count includes its share of the bonds, so a formally empty shell has one too.", "Energies are from the Fermi level, and states are counted down to −17 eV. A shell may have gaps between its marks, so its centre is a mean and needn't be a level. Weight in a distant band can pull a mark far out, and the centre too.", "Densities of states are of both spins, and are converged to about 5%, except beside narrow peaks and in dips. Those at the Fermi level are averaged over about 0.1 eV, so beside a steep edge they take in its tail.", "The rest of the states lies in shells that aren't named, such as most elements' outer s, or in no orbital, as between the atoms. Most metals' empty p shells aren't projected on, so their neighbours' counts and shares take in part of that weight.", "The d shell of Y is wide enough to take in part of the neighbours' states, so its weight in the filled states and at the Fermi level can be too high."], "values": {"filled_shells": {"Y 4d": {"electrons_per_atom": 2.0, "centre_eV": null, "lower_mark_eV": null, "upper_mark_eV": -1.2}, "As 4s": {"electrons_per_atom": 1.5, "centre_eV": -11.19, "lower_mark_eV": -11.6, "upper_mark_eV": -10.7}, "As 4p": {"electrons_per_atom": 4.0, "centre_eV": -3.09, "lower_mark_eV": -4.4, "upper_mark_eV": -2.0}, "S 3p": {"electrons_per_atom": 4.7, "centre_eV": -4.96, "lower_mark_eV": -5.6, "upper_mark_eV": -3.6}}, "states_at_the_fermi_level_per_eV_per_atom": 0.21, "mean_states_per_eV_per_atom_in_ranges_from_the_fermi_level": {"−1.5 to 0 eV": 0.1, "−0.3 to 0 eV": 0.18, "0 to 0.3 eV": 0.24, "0 to 1.5 eV": 0.4}, "shares_at_the_fermi_level_percent": {"Y 4d": 81, "As 4p": 12, "S 3p": 2, "the rest": 4}, "states_at_the_fermi_level_per_eV_per_atom_of_its_element": {"Y 4d": 0.34, "As 4s": 0.002, "As 4p": 0.068, "S 3p": 0.039}}, "structure": {"cell": {"a": 5.756, "c": 11.497}, "sites": [["Y", "4c", 0, 0.5, 0], ["Y", "4e", 0, 0, 0.2497], ["As", "2a", 0, 0, 0], ["As", "4d", 0, 0.5, 0.25], ["S", "2b", 0, 0, 0.5]], "relaxed_in": "r²SCAN", "starting_structure": "a calculated one from the Alexandria database"}, "ground_state": {"method": "r²SCAN", "program": "our DFT code", "energy_above_hull_meV_per_atom": 0, "magnetic_order": "none"}, "notes_on_the_results": {"notes": ["Part of Y 4d lies far down, among the s bands, which pull its lower mark down to −9.7 eV, and can pull its centre too, which comes out at −3.72 eV, so neither is given as a value.", "Within 1.5 eV of the Fermi level the density of states, per eV and atom and averaged over about 0.1 eV, is highest (0.63) at the upper end of that range. Within 1.5 eV of the Fermi level it is lowest (0.033) at −1.05 eV."]}, "run_times": {"this_property": ["Our DFT code, r²SCAN single point with density of states (8 atoms, 7×7×7 k-mesh, 13×13×13 k-mesh for the density of states): 14 s on 16 vCPUs (AMD EPYC)."]}}